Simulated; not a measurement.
{"formula": "Sr3Pd2Sb3", "space_group": "Cmcm", "property": "electric field gradients and quadrupole couplings", "method": {"name": "r²SCAN+rVV10", "program": "our DFT code", "known_error": "In our tests on 74 crystals, 83 quadrupole couplings of various elements lay typically 10% from the measured ones, and within 25% four times in five, though small ones can be far off."}, "notes": ["The gradients are for atoms at rest. Vzz is the tensor's principal value of largest size. A coupling is the size of eQVzz/h, for the isotope's tabulated quadrupole moment Q (Stone, IAEA, INDC(NDS)-0833, 2021). A site's number counts its element's sites in the structure's order.", "Spin–orbit coupling is left out, which can move the gradients at and beside Sb. In our tests it moved some heavy elements' by next to nothing, and Bi's in Bi₂Se₃ by over half.", "The gradient at Pd is what is left of large parts that cancel. In our repeats of gradients over 0.3 × 10²¹ V/m² that passed our other checks, our DFT code's and VASP's sizes differed by over a quarter at 3 of 36 sites of Pd and 12 of 55 of Pt."], "caution": "Some of these results are doubtful; see the notes after them.", "values": {"sites": {"Sr1": {"Vzz_1e21_V_per_m2": -2.02, "asymmetry": 0.01, "isotope": "87Sr", "quadrupole_coupling_size_MHz": 14.9, "highest_NQR_line_MHz": 2.48}, "Sr2": {"Vzz_1e21_V_per_m2": 1.53, "asymmetry": 0.34, "isotope": "87Sr", "quadrupole_coupling_size_MHz": 11.3, "highest_NQR_line_MHz": 1.87}, "Pd": {"Vzz_1e21_V_per_m2": 4.45, "asymmetry": 0.62, "isotope": "105Pd", "quadrupole_coupling_size_MHz": 71.0, "highest_NQR_line_MHz": 20.0}, "Sb1": {"Vzz_1e21_V_per_m2": 11.2, "asymmetry": 0.91, "Vzz_axis": "along c", "isotope": "121Sb", "quadrupole_coupling_size_MHz": 148, "highest_NQR_line_MHz": 39.6}, "Sb2": {"Vzz_1e21_V_per_m2": 29.9, "asymmetry": 0.17, "Vzz_axis": "at 67° to its shortest bond (to Pd)", "isotope": "121Sb", "quadrupole_coupling_size_MHz": 393, "highest_NQR_line_MHz": 117}}}, "structure": {"cell": {"a": 4.734, "b": 11.429, "c": 15.817}, "sites": [["Sr", "4c", 0, 0.1283, 0.25], ["Sr", "8f", 0, 0.4103, 0.1096], ["Pd", "8f", 0, 0.2982, 0.5965], ["Sb", "4c", 0, 0.8274, 0.25], ["Sb", "8f", 0, 0.1222, 0.0362]], "relaxed_in": "r²SCAN+rVV10", "starting_structure": "a calculated one from the Alexandria database"}, "ground_state": {"method": "r²SCAN+rVV10", "program": "our DFT code", "energy_above_hull_meV_per_atom": 13, "magnetic_order": "none"}, "notes_on_the_results": {"notes": ["By Löwdin's projections, Sb1's p orbital along the axis of Vzz holds 1.21 electrons, and the two across it 1.33 each on average; Sb2's p orbital along the axis of Vzz holds 0.97 electrons, and the two across it 1.29 each on average. These counts move charge from anions to cations, so they compare only between sites with like neighbours, and to about 0.03 electron. In our tests such counts followed large changes of a gradient, but not always those of about 10%.", "At Sr1, Sr2 and Pd, a coarser mesh of k-points may change the gradient by up to a quarter, or by 0.04 × 10²¹ V/m² where it is small.", "Where the asymmetry is near 1, Vzz's sign and axis say little."]}, "run_times": {"this_property": ["Our DFT code, r²SCAN+rVV10 single point with electric field gradients, 2 runs (16 atoms): 24 s (288 k-points) and 29 s (480 k-points) on 16 vCPUs (AMD EPYC).", "Our DFT code, r²SCAN+rVV10 single point (16 atoms, 288 k-points): 31 s on 16 vCPUs (AMD EPYC).", "Together these used 22 vCPU-minutes."]}}